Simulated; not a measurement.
{"formula": "Na2TlSbS4", "space_group": "P-42_1c", "property": "relaxed structure and formation energy", "method": {"name": "r²SCAN+rVV10", "program": "our DFT code"}, "notes": ["The values with spin–orbit coupling rest on a further run, with no atom moved. All the others leave it out. In our tests on six compounds, our DFT code and VASP differed by 0.01 eV per atom on average in the coupling's effect on the formation energy.", "The hull is built from a list of measured and predicted phases of these elements, in the same method. Most of those were relaxed by a learned potential and then loosely by DFT, which in a few left the potential's cell as it was.", "Without spin–orbit coupling, which lowers free atoms of Tl, Pb, Bi and Po, the cohesive energy is too high.", "The formation energy is relative to bcc Na, hcp Tl, rhombohedral Sb and orthorhombic S₈.", "Our list of phases has no other structure of this formula, so none was compared.", "The gap in r²SCAN+rVV10 is typically 20 to 30% too narrow, by our tests."], "values": {"formation_energy_eV_per_atom": -0.773, "energy_above_hull_meV_per_atom": 0, "cohesive_energy_eV_per_atom": 3.24, "band_gap_eV": 2.2, "gap_is_direct": false, "least_direct_gap_eV": 2.38, "density_g_per_cm3": 4.25, "volume_Å3_per_atom": 24.43, "magnetic_order": "none", "formation_energy_with_spin_orbit_eV_per_atom": -0.751, "band_gap_with_spin_orbit_eV": 2.12, "least_direct_gap_with_spin_orbit_eV": 2.31, "dimensions_of_bonding": 3, "is_polar": false, "nearest_neighbours_Å": {"Sb–S": 2.35, "Na–S": 2.86, "Tl–S": 3.28}, "neighbours": {"Na": "6 S (2 at 2.86, 2 at 2.94 and 2 at 3.07 Å), 2 Tl at 3.61 Å and 2 Sb at 3.61 Å", "Tl": "8 S (4 at 3.28 and 4 at 3.34 Å) and 4 Na at 3.61 Å [TlS₈ triangular dodecahedron]", "Sb": "4 S at 2.35 Å [SbS₄ tetrahedron, angles 107 to 115°]", "S": "1 Sb at 2.35 Å, 3 Na (1 at 2.86, 1 at 2.94 and 1 at 3.07 Å) and 2 Tl at 3.28 and 3.34 Å"}, "shortest_distances_of_other_pairs_Å": {"Na–Na": 3.94, "Tl–Sb": 3.94}, "lowest_mixture_of_other_formulas": [{"formula": "Na3SbS4", "space_group": "P-42_1c", "share_of_atoms": 0.667, "formation_energy_eV_per_atom": -0.943}, {"formula": "Tl3SbS4", "space_group": "P-1", "share_of_atoms": 0.333, "formation_energy_eV_per_atom": -0.387, "structure_is_from": "the Materials Project"}], "energy_above_that_mixture_meV_per_atom": -15}, "structure": {"cell": {"a": 7.041, "c": 7.886}, "sites": [["Na", "4d", 0, 0.5, 0.104], ["Tl", "2a", 0, 0, 0], ["Sb", "2b", 0, 0, 0.5], ["S", "8e", 0.1682, 0.226, 0.3411]], "relaxed_in": "r²SCAN+rVV10", "before_relaxation": {"source": "a calculated one, made by putting other elements into a structure from the Materials Project or the Crystallography Open Database and relaxing it with the learned potential PET-OMat", "space_group": "P-42_1c", "cell": {"a": 7.198, "c": 8.249}, "sites": [["Na", "4d", 0, 0.5, 0.1334], ["Tl", "2a", 0, 0, 0], ["Sb", "2b", 0, 0, 0.5], ["S", "8e", 0.1702, 0.2185, 0.345]]}}, "notes_on_the_results": {"notes": ["DFT reaches this structure both by itself and after a learned potential has taken the relaxation's first steps. No distortion of lower symmetry was looked for, except any that an order of spins or orbitals brings, so the crystal may be unstable against one.", "Through its 6 S, Na shares faces with 2 Tl, edges with 2 Na, 2 Tl and 2 Sb, and corners with 8 Na (Na–S–Na 124 to 142°), 2 Tl and 2 Sb. Through its 8 S, Tl shares faces with 4 Na, edges with 4 Na and 2 Sb, and corners with 4 Na, 8 Tl and 4 Sb. Through its 4 S, Sb shares edges with 4 Na and 2 Tl, and corners with 4 Na and 4 Tl.", "No moments survive from a start with parallel spins.", "The band gap is indirect, from a point near k = (0.13, 0, 0) to a point near k = (0.4, 0.35, 0.5). The least direct gap lies at a point near k = (0.27, 0, 0). Here k is in the reciprocal axes of the conventional cell."], "on_the_method": {"known_error": "On compounds with a large volume per atom in our tests, it missed measured formation enthalpies by 0.06 eV per atom and volumes by 1.7% on average. Its competing phases and elements may have used any of our builds. Put on one zero, their energies agreed within 0.13 meV per atom in nine of ten, but about one magnetic run in fifty ended in another state."}}, "run_times": {"relaxation_and_ground_state": ["The learned potential PET-MAD, first guess at the structure, which DFT may not use (16 atoms): 12 s on 4 vCPUs (AMD EPYC).", "Our DFT code, r²SCAN+rVV10 single point, 3 runs (16 atoms): from 12 s (3×3×3 k-mesh) to 33 s (36 k-points, spin-polarised) on 4 vCPUs (Intel Xeon), summing to 77 s.", "Our DFT code, r²SCAN+rVV10 relaxation, 3 runs (16 atoms): from 7 s (96 k-points, 2 steps) to 11 s (3×3×3 k-mesh, 5 steps) on 16 vCPUs (Intel Xeon), summing to 27 s.", "Our DFT code, r²SCAN+rVV10 relaxation (16 atoms, 3×3×3 k-mesh, 3 steps): 15 s on 4 vCPUs (Intel Xeon).", "Our DFT code, r²SCAN+rVV10 single point with band energies, 3 runs (16 atoms, 36 k-points): from 8 s (bands at 43 k-points) to 18 s (bands at 47 k-points) on 16 vCPUs (Intel Xeon), summing to 35 s.", "Our DFT code, r²SCAN+rVV10+SOC single point with band energies (16 atoms, 3×3×3 k-mesh, bands at 14 k-points): 13 s on 16 vCPUs (Intel Xeon).", "Together these used 27 vCPU-minutes."]}}